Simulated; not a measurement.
{"material": "amorphous Ge₁₃Sb₁₁Te₇₆", "family": "selector and phase-change alloys", "design": {"base": "Te", "second": "Ge", "second_percent": 13, "third": "Sb", "third_percent": 11, "fourth": null, "fourth_percent": 0}, "nominal_atomic_percent": {"Ge": 13.0, "Sb": 11.0, "Te": 76.0}, "method": "One cell of this glass, which learned potentials quenched from the melt and DFT then relaxed. One cell's values scatter about the glass's. The melts were cooled under a load, which was chosen to bring six trial glasses near their measured densities. So fast a quench leaves more disorder than a real glass has, and the composition may really crystallise or unmix. VASP then calculated the cells in r²SCAN+rVV10 at one k-point, without spin. A cell counts as relaxed if no force is over 0.15 eV/Å. A learned potential proposes how the ions follow a strain or a field, and directions in which it slides are pinned. That can leave one cell's modulus a fifth too high. The moduli are Voigt's averages, an upper bound. Neighbours are counted within 0.4 Å of the sum of their covalent radii but not across four-membered rings, and their means are over the atoms. The mean bond length averages each kind of bond's median. The formation energy is from the elements' crystals and molecules, whose runs had their own cutoff and k-meshes, with no correction. The electrons' responses are plain r²SCAN's. The spectrum is of independent electrons on a finer mesh, with the empty bands raised by HSE06's shift. Tauc's line is fitted where α is 100,000 to 400,000 per cm. The index is at 1550 nm, from that spectrum alone. The index leaves out the defects' absorption, below the Tauc gap or under 0.25 eV in r²SCAN. A nearly gapless cell's index can be a fifth from the others'.", "check_against_measurements": {"summary": "Against measurements on chalcogenide films and glasses, this method's mean error, and its root-mean-square error in a change, were: density 3% low and 4% (32 cases, and 1 with no value); Young's modulus 14% low and 20% (32 cases); index 7% high and 11% (18 cases); dielectric constant κ 4% high and 24% (8 cases, and 2 with no value); Tauc gap 22% low and 29% (27 cases). Over amorphous materials of all sorts, they were 1% high and 2% for 50 bond lengths, and 1% high and 13% for 53 coordination numbers. Between like materials the Tauc gap did no better than predicting no change. There were too few cases to judge dielectric constant κ. No formation energy or thermal conductivity was compared.", "properties": {"density": {"bar": "met", "least_change_taken_as_resolved": "10%"}, "Young's modulus": {"bar": "missed, with an error in a change of 20%, against a bar of 13% and 44% for predicting no change", "least_change_taken_as_resolved": "22%"}, "refractive index": {"bar": "missed, with an error in a change of 11%, against a bar of 3.5% and 22% for predicting no change", "least_change_taken_as_resolved": "13%"}, "mean bond length": {"bar": "missed, with an error in a change of 2.7% among films, against a bar of 2% and 22% for predicting no change", "least_change_taken_as_resolved": "4%"}, "mean coordination number": {"bar": "missed, with an error in a change of 13% (15% among films), against a bar of 10% and 69% for predicting no change", "least_change_taken_as_resolved": "17%"}}, "failed": {"Tauc gap, between like materials": "an error in a change of 29%, against a bar of 9% and 24% for predicting no change"}}, "atoms_in_the_cell": {"Ge": 13, "Sb": 12, "Te": 77}, "density_g_per_cm3": 5.72, "youngs_modulus_gpa": 21.321, "mean_coordination": 2.529, "mean_bond_length_angstrom": 2.768, "formation_energy_ev_per_atom": 0.055, "refractive_index": 4.567, "tauc_gap_ev": 0.64, "bulk_modulus_gpa": 17.944, "shear_modulus_gpa": 8.188, "hse06_gap_between_levels_at_gamma_ev": 0.332, "failures": ["It gave no response to a field. Its gap in r²SCAN is under 0.25 eV, which is too narrow for a finite field."], "structure_from_the_learned_potential": {"cubic_cell_side_angstrom": 15.064, "positions_angstrom": {"Ge": [[8.741, 12.704, 5.75], [7.163, 7.908, 11.045], [3.282, 7.731, 10.36], [14.676, 14.031, 14.717], [8.118, 0.48, 7.874], [9.352, 1.371, 10.594], [12.588, 11.116, 5.927], [2.399, 13.539, 2.728], [7.421, 4.392, 9.018], [11.258, 0.346, 14.066], [9.676, 9.934, 12.435], [12.937, 7.231, 5.917], [1.144, 6.222, 4.33]], "Sb": [[4.774, 10.427, 2.584], [3.646, 4.104, 1.484], [14.984, 14.253, 7.227], [8.986, 2.239, 1.658], [3.919, 7.457, 6.786], [13.046, 0.528, 3.852], [6.751, 7.464, 0.786], [13.424, 2.105, 11.28], [2.015, 10.727, 14.853], [3.235, 4.565, 12.921], [6.624, 12.272, 8.551], [10.075, 9.279, 3.44]], "Te": [[2.042, 0.909, 4.993], [5.009, 10.451, 5.472], [7.599, 1.114, 3.908], [11.216, 5.796, 10.886], [7.32, 6.964, 8.632], [7.642, 14.065, 12.407], [5.924, 3.241, 7.191], [6.246, 14.126, 6.3], [7.737, 10.106, 1.852], [8.609, 6.09, 2.482], [14.385, 13.668, 12.147], [13.108, 1.219, 6.612], [2.989, 5.667, 8.831], [2.211, 13.779, 14.983], [7.046, 4.182, 4.817], [14.191, 5.197, 13.68], [4.128, 9.553, 8.75], [6.847, 3.5, 11.405], [12.22, 6.46, 1.502], [3.085, 12.81, 8.376], [1.916, 3.117, 6.737], [14.078, 5.022, 5.193], [5.122, 13.269, 2.652], [2.012, 2.765, 14.665], [10.17, 5.133, 0.23], [13.434, 12.327, 1.158], [0.729, 1.462, 9.653], [11.337, 13.187, 12.548], [10.786, 3.698, 5.685], [4.48, 11.216, 11.859], [5.835, 4.589, 14.835], [5.994, 13.493, 14.834], [9.777, 0.496, 5.535], [14.276, 10.189, 14.729], [11.802, 0.276, 9.877], [4.656, 1.565, 2.285], [13.363, 12.494, 8.85], [2.715, 7.565, 0.41], [1.732, 11.08, 11.795], [4.735, 7.244, 2.836], [10.513, 2.531, 12.827], [13.286, 9.1, 4.16], [10.514, 9.346, 7.547], [8.072, 10.089, 6.374], [13.166, 4.321, 9.47], [13.514, 8.022, 8.392], [1.839, 10.846, 2.727], [9.908, 14.716, 1.11], [11.513, 3.08, 3.059], [9.751, 11.639, 14.439], [10.437, 6.609, 6.213], [0.743, 5.138, 11.413], [1.056, 8.273, 11.591], [3.217, 4.718, 4.907], [1.863, 15.004, 11.674], [5.961, 14.563, 10.286], [2.596, 11.949, 5.714], [1.575, 8.441, 5.548], [14.505, 12.938, 4.743], [10.662, 12.059, 3.947], [3.908, 0.293, 7.669], [9.396, 13.087, 8.391], [12.802, 7.465, 12.548], [9.889, 3.576, 8.94], [14.934, 10.316, 7.838], [0.343, 1.842, 2.986], [5.293, 10.369, 14.44], [6.21, 1.269, 15.039], [6.836, 7.028, 4.9], [8.948, 7.43, 12.925], [4.992, 7.198, 12.253], [7.556, 10.514, 10.978], [13.54, 1.278, 0.004], [4.247, 2.641, 11.094], [11.834, 10.082, 11.122], [11.181, 8.969, 0.795], [0.62, 6.379, 1.784]]}}, "structure_relaxed_by_dft": {"cubic_cell_side_angstrom": 15.256, "positions_angstrom": {"Ge": [[8.842, 12.871, 5.635], [7.167, 8.16, 11.086], [3.237, 7.855, 10.483], [14.919, 14.305, 14.979], [8.276, 0.389, 7.779], [9.399, 1.302, 10.855], [12.799, 11.265, 6.053], [2.463, 13.815, 2.68], [7.758, 4.461, 9.252], [11.392, 0.181, 14.352], [9.815, 10.129, 12.424], [13.147, 7.305, 6.046], [1.245, 6.42, 4.409]], "Sb": [[4.894, 10.626, 2.752], [3.136, 3.836, 1.387], [15.119, 14.564, 7.325], [8.93, 2.063, 1.555], [4.055, 7.51, 6.987], [13.276, 0.659, 3.864], [6.992, 7.704, 0.945], [13.532, 1.789, 11.543], [2.032, 10.775, 15.147], [3.351, 4.502, 12.864], [6.852, 12.313, 8.598], [10.375, 9.314, 3.586]], "Te": [[2.162, 0.963, 5.005], [5.094, 10.615, 5.602], [7.652, 1.144, 3.951], [11.21, 6.059, 11.254], [7.512, 7.036, 8.748], [7.834, 14.048, 12.517], [6.063, 3.393, 7.531], [6.284, 14.219, 6.348], [7.875, 10.22, 1.996], [8.633, 5.919, 2.463], [14.649, 14.002, 12.366], [13.266, 1.392, 6.622], [2.938, 5.767, 8.994], [2.242, 14.093, 15.211], [7.191, 4.25, 5.111], [14.199, 5.529, 14.043], [4.129, 9.67, 8.882], [7.184, 3.597, 11.674], [12.365, 6.407, 1.535], [2.794, 13.229, 8.305], [2.018, 3.168, 6.76], [14.331, 5.173, 5.125], [5.174, 13.482, 2.625], [1.83, 2.704, 14.433], [10.269, 5.122, 0.271], [13.64, 12.522, 1.131], [0.605, 1.466, 9.664], [11.624, 13.263, 12.704], [11.085, 3.725, 5.691], [4.363, 11.35, 12.072], [5.197, 4.826, 14.999], [6.132, 13.613, 14.999], [9.863, 0.334, 5.434], [14.459, 10.287, 15.036], [11.876, 0.154, 9.99], [4.738, 1.605, 2.259], [13.711, 12.698, 9.036], [2.737, 7.875, 0.411], [1.622, 11.18, 11.95], [4.907, 7.352, 2.892], [10.662, 2.366, 13.069], [13.445, 9.235, 4.301], [10.598, 9.417, 7.482], [8.133, 10.148, 6.392], [13.337, 4.438, 10.016], [13.813, 8.125, 8.494], [1.886, 11.105, 2.736], [9.891, 14.747, 1.107], [11.731, 3.017, 3.05], [10.07, 11.645, 14.552], [10.655, 6.611, 6.358], [0.305, 5.172, 11.57], [0.969, 8.42, 11.632], [3.294, 4.839, 4.964], [1.981, 15.25, 11.535], [6.162, 14.606, 10.35], [2.578, 12.208, 5.744], [1.744, 8.59, 5.691], [14.85, 13.023, 4.923], [10.863, 12.11, 3.973], [4.118, 0.37, 7.78], [9.565, 13.173, 8.269], [12.885, 7.704, 12.78], [10.143, 3.405, 9.093], [15.152, 10.453, 7.861], [0.414, 2.013, 3.107], [5.356, 10.659, 14.626], [6.349, 1.304, 0.01], [6.923, 7.05, 4.966], [9.009, 7.633, 12.904], [5.015, 7.389, 12.369], [7.528, 10.806, 11.24], [13.57, 1.256, 0.216], [4.693, 2.49, 11.315], [11.879, 10.375, 10.995], [11.269, 8.919, 0.885], [0.663, 6.721, 1.871]]}}, "run_times": ["melt and quench on a learned NEP in LAMMPS, and an anneal on PET-MAD-S 1.6, 6 runs (97 to 102 atoms): 1,118 to 1,621 s each on 4 vCPUs (AMD EPYC).", "r²SCAN+rVV10 relaxation in VASP, 6 runs (97 to 102 atoms): 801 to 2,684 s each on 16 vCPUs (AMD EPYC, Intel Xeon).", "r²SCAN response to a field in VASP, with no result, 3 runs: 83 to 135 s each on 16 vCPUs (AMD EPYC, Intel Xeon).", "r²SCAN+rVV10 elastic constants in VASP, 6 runs (97 to 102 atoms): 1,393 to 2,421 s each on 16 vCPUs (AMD EPYC, Intel Xeon).", "HSE06 levels in VASP, 4 runs (97 to 102 atoms): 255 to 401 s each on 16 vCPUs (AMD EPYC, Intel Xeon).", "r²SCAN optical spectrum in VASP, 4 runs (97 to 102 atoms): 593 to 1,131 s each on 16 vCPUs (AMD EPYC, Intel Xeon).", "r²SCAN response to a field in VASP (102 atoms): 1,932 s on 16 vCPUs (AMD EPYC).", "r²SCAN+rVV10 force constants in VASP (102 atoms): 466 s on 16 vCPUs (AMD EPYC)."]}